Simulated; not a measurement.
{"formula": "Ir5Al", "space_group": "Cmmm", "property": "Mössbauer parameters", "of": {"nucleus": "193Ir"}, "method": {"name": "r²SCAN", "program": "dft", "known_error": "These runs use's own PAW data, which differ from the ground state's."}, "notes": ["Spin–orbit coupling is left out, which can move the gradients at and beside Ir. In our tests it moved some heavy elements' by next to nothing, and Bi's in Bi₂Se₃ by over half."], "values": {"sites": {"Ir1": {"isomer_shift_mm_per_s": -0.11, "quadrupole_splitting_mm_per_s": -1.5, "Vzz_1e21_V_per_m2": -9.69, "asymmetry": 0.08, "Vzz_axis": "along b"}, "Ir2": {"isomer_shift_mm_per_s": 0.06, "quadrupole_splitting_mm_per_s": -1.02, "Vzz_1e21_V_per_m2": -6.62, "asymmetry": 0.08, "Vzz_axis": "along a"}, "Ir3": {"isomer_shift_mm_per_s": 0.16, "quadrupole_splitting_mm_per_s": -1.06, "Vzz_1e21_V_per_m2": -6.65, "asymmetry": 0.42, "Vzz_axis": "along c"}}, "mean_isomer_shift_mm_per_s": 0.07}, "structure": {"cell": {"a": 3.843, "b": 11.608, "c": 3.8}, "sites": [["Ir", "2a", 0, 0, 0], ["Ir", "4i", 0, 0.3343, 0], ["Ir", "4j", 0, 0.1701, 0.5], ["Al", "2c", 0.5, 0, 0.5]], "relaxed_in": "r²SCAN", "starting_structure": "a calculated one from the Alexandria database"}, "ground_state": {"method": "r²SCAN", "program": "dft", "energy_above_hull_meV_per_atom": 84, "magnetic_order": "none"}, "notes_on_the_results": {"notes": ["The parameters are for atoms at rest. Velocities are for the γ ray of 73 keV. The splitting has the sign of eQVzz, for the ground level's tabulated quadrupole moment Q of +751 mb (Stone, IAEA, INDC(NDS)-0833, 2021). A site's number counts its element's sites in the structure's order.", "By Löwdin's projections in the DFT code, Ir1's d orbitals hold 7.94 electrons, and dxy + dx²−y² − (dxz + dyz)/2 − dz² is +0.12, with z along the axis of Vzz; Ir2's d orbitals hold 7.93 electrons, and dxy + dx²−y² − (dxz + dyz)/2 − dz² is +0.04, with z along the axis of Vzz; Ir3's d orbitals hold 7.86 electrons, and dxy + dx²−y² − (dxz + dyz)/2 − dz² is +0.01, with z along the axis of Vzz. These counts move charge from anions to cations, so they compare only between sites with like neighbours, and to about 0.03 electron. A positive imbalance makes Vzz more positive, but uneven p orbitals, which aren't counted, often outweigh it.", "The isomer shift is against Ir metal, from the density at the nucleus by a straight line that is fitted to the measured shifts of 7 sites. So few sites make the known error itself unsure, and five of them are complex ions, which we calculated in salts of our own choice."]}, "run_times": {"this_property": ["r²SCAN single point with electric field gradients (6 atoms, 4,500 k-points): 75 s on 4 vCPUs (Intel Xeon).", "r²SCAN single point with electric field gradients on a coarser k-mesh as a check (6 atoms, 2,112 k-points): 21 s on 4 vCPUs (Intel Xeon).", "r²SCAN single point (6 atoms, 972 k-points): 23 s on 4 vCPUs (Intel Xeon).", "Together these used 7.9 vCPU-minutes."]}}